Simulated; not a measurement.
{"formula": "Ba2La2NiTe2O12", "space_group": "R-3", "property": "electronic permittivity and Born charges", "method": {"name": "HSE06 perturbation theory, with the ions held, on the structure from r²SCAN+U (U = 2.4 eV on Ni), in its magnetic order and averaged over that order's domains", "program": "dft", "known_error": "In our tests of HSE06 on 15 magnetic insulators, beside four in which it gave no value or didn't finish, the electronic permittivity was typically 6% from the measured one, and no crystal's mean error was much over 10%, except in two compounds of Eu, whose values were 20 and 51% too high."}, "notes": ["The indices and the reflectance, at normal incidence, hold well below the gap and above the vibrations, and the polarisability is by Clausius and Mossotti's relation. A single permittivity is a mean over directions, and the single index and the reflectance follow from the mean electronic permittivity. The principal indices are listed lowest first, and the birefringence is their spread.", "Tensors have x along a and y in the plane of a and b, and a Born tensor is that of the atom at its site's listed position, with a row for each direction of the field. An element's sites are numbered in the structure's order.", "The structure's stability wasn't tested in HSE06.", "The values leave out spin–orbit coupling.", "The remaining notes are on the crystal's structure and ground state.", "In our tests on oxides of divalent Mn or Ni, the gap in r²SCAN with a U was mostly too narrow, by up to 1.8 eV.", "r²SCAN+U can choose the wrong magnetic order, or give one to a crystal that really has none."], "caution": "Some of these results are doubtful; see the notes after them.", "values": {"electronic_permittivity": 3.96, "refractive_index": 1.99, "principal_refractive_indices": [1.939, 2.015, 2.015], "birefringence": 0.076, "reflectance_below_the_gap": 0.11, "electronic_polarisability_Å3_per_formula_unit": 30.8, "electronic_permittivity_tensor": [[4.06, 0, 0], [0, 4.06, 0], [0, 0, 3.76]], "born_charges_e": [{"site": "Ba", "mean": 2.97, "tensor": [[2.92, -0.03, 0], [0.03, 2.92, 0], [0, 0, 3.09]]}, {"site": "La", "mean": 4.01, "tensor": [[4.21, -0.1, 0], [0.1, 4.21, 0], [0, 0, 3.61]]}, {"site": "Ni", "mean": 2.33, "tensor": [[2.62, 0.1, 0], [-0.1, 2.62, 0], [0, 0, 1.74]]}, {"site": "Te", "mean": 4.92, "tensor": [[5.07, 0.03, 0], [-0.03, 5.07, 0], [0, 0, 4.62]]}, {"site": "O1", "mean": -2.14, "tensor": [[-2.34, -0.21, 0.27], [-0.2, -1.98, -0.01], [0.42, 0, -2.1]]}, {"site": "O2", "mean": -2.22, "tensor": [[-2.59, -0.01, 0.44], [-0.04, -2.09, 0.25], [0.35, 0.2, -1.97]]}]}, "structure": {"cell": {"a": 5.701, "c": 27.695}, "sites": [["Ba", "6c", 0, 0, 0.1361], ["La", "6c", 0, 0, 0.2896], ["Ni", "3a", 0, 0, 0], ["Te", "6c", 0, 0, 0.4147], ["O", "18f", -0.0033, 0.4607, 0.8846], ["O", "18f", 0.027, 0.5727, 0.296]], "relaxed_in": "r²SCAN+U (U = 2.4 eV on Ni)", "starting_structure": "a calculated one from the Open Quantum Materials Database"}, "ground_state": {"method": "r²SCAN+U", "program": "dft", "energy_above_hull_meV_per_atom": 0, "magnetic_order": "antiferromagnetic"}, "notes_on_the_results": {"notes": ["The field's k-mesh was a little too coarse. So HSE06's response is corrected by half of the change that PBEsol+U shows from that mesh to a converged one, since HSE06's electronic permittivity changed by about that share in our tests. Uncorrected, the mean electronic permittivity is 3.93."]}, "run_times": {"this_property": ["HSE06 single point (38 atoms, 8 k-points, spin-polarised): 48 s on 16 vCPUs (AMD EPYC).", "HSE06 DFPT permittivity and Born charges with their ground state (38 atoms, 8 k-points, spin-polarised): 36 min on 32 vCPUs (AMD EPYC).", "PBEsol+U single point, 2 runs (38 atoms, spin-polarised): 14 s (16 k-points) and 44 s (80 k-points) on 16 vCPUs (AMD EPYC).", "PBEsol+U single point with band energies, 2 runs (38 atoms, 80 k-points, spin-polarised): 62 s (bands at 51 k-points) and 2.0 min (bands at 106 k-points) on 16 vCPUs (AMD EPYC).", "PBEsol+U DFPT permittivity and Born charges with their ground state (38 atoms, 8 k-points, spin-polarised): 4.1 min on 16 vCPUs (AMD EPYC).", "PBEsol+U DFPT permittivity and Born charges with their ground state (38 atoms, 16 k-points, 96-point k-mesh for the field's response in a reduced basis, spin-polarised): 11 min on 32 vCPUs (AMD EPYC).", "Together these used 27 vCPU-hours."]}}